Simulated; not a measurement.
{"series": "Zr on C's site in different crystals, at a charge of +2, as a scatterer of heat", "what_changes": "the host, in order of its own conductivity", "about": "These values are gathered from the members' own records, and the series may have further members that aren't given here. A pair of members is compared in the methods that have both. The methods disagree on it if two put it in opposite orders, each by more than any stated margin, and it's otherwise too close to tell if one is within that margin. Signs are counted likewise. A percentage is null where the mean size is within the margin. Agreement between methods doesn't show that they're right.", "quantities": [{"quantity": "the thermal resistivity that 1e20 defects per cm³ add at 300 K, in m K/kW", "methods_and_checks": ["Each value is from VASP's force constants in that method, our T-matrix for one defect, and phono3py's Boltzmann equation, with our own sum over the three lowest branches. HSE06 and PBEsol take part of their force constants from r²SCAN, so the three aren't independent. Scattering by free carriers is left out, and for dopants that give them the measured added resistivity is typically four times r²SCAN's. For other impurities r²SCAN's is typically off by a factor of 1.6, either way. Both missed our pass mark of 1.5. Defects nearly always lower the conductivity, so the tally of signs says little here."], "members": [{"member": "4H-SiC", "note": "It's at 2a (0, 0, 0.1874). In r²SCAN the guest has moved 1.0 Å off the site of the C that it replaces, so it isn't a plain substitution.", "r²SCAN": 7.09, "HSE06": 6.85, "PBEsol": 7.28}, {"member": "3C-SiC", "note": "In r²SCAN the guest has moved 1.3 Å off the site of the C that it replaces, so it isn't a plain substitution, and is more like an interstitial beside a vacancy.", "r²SCAN": 5.31, "HSE06": 5.26, "PBEsol": 5.87}], "agreement": {"all methods": {"on_each_member's_sign": {"agree": 2, "disagree": 0}, "on_each_pair's_order": {"agree": 1, "disagree": 0}}, "HSE06 against r²SCAN": {"on_each_member's_sign": {"agree": 2, "disagree": 0}, "on_each_pair's_order": {"agree": 1, "disagree": 0}, "mean_difference": -0.145, "mean_absolute_difference_as_percent_of_the_mean_size": 2.3, "mean_absolute_difference_in_changes_between_members_as_percent_of_their_mean_size": 10.7}, "PBEsol against r²SCAN": {"on_each_member's_sign": {"agree": 2, "disagree": 0}, "on_each_pair's_order": {"agree": 1, "disagree": 0}, "mean_difference": 0.375, "mean_absolute_difference_as_percent_of_the_mean_size": 6.0, "mean_absolute_difference_in_changes_between_members_as_percent_of_their_mean_size": 20.8}}}, {"quantity": "the fall in the conductivity, as a mean over directions, at 300 K with 1e20 defects per cm³, in per cent", "methods_and_checks": ["Each value is from VASP's force constants in that method, our T-matrix for one defect, and phono3py's Boltzmann equation, with our own sum over the three lowest branches. HSE06 and PBEsol take part of their force constants from r²SCAN, so the three aren't independent. Scattering by free carriers is left out, and for dopants that give them the measured added resistivity is typically four times r²SCAN's. For other impurities r²SCAN's is typically off by a factor of 1.6, either way. Both missed our pass mark of 1.5. Defects nearly always lower the conductivity, so the tally of signs says little here."], "members": [{"member": "4H-SiC", "note": "It's at 2a (0, 0, 0.1874). In r²SCAN the guest has moved 1.0 Å off the site of the C that it replaces, so it isn't a plain substitution.", "r²SCAN": 74.5, "HSE06": 75.7, "PBEsol": 75.1}, {"member": "3C-SiC", "note": "In r²SCAN the guest has moved 1.3 Å off the site of the C that it replaces, so it isn't a plain substitution, and is more like an interstitial beside a vacancy.", "r²SCAN": 71.7, "HSE06": 73.1, "PBEsol": 73.1}], "agreement": {"margin": 1.0, "all methods": {"on_each_member's_sign": {"agree": 2, "disagree": 0}, "on_each_pair's_order": {"agree": 1, "disagree": 0}}, "HSE06 against r²SCAN": {"on_each_member's_sign": {"agree": 2, "disagree": 0}, "on_each_pair's_order": {"agree": 1, "disagree": 0}, "mean_difference": 1.3, "mean_absolute_difference_as_percent_of_the_mean_size": 1.8, "mean_absolute_difference_in_changes_between_members_as_percent_of_their_mean_size": 7.1}, "PBEsol against r²SCAN": {"on_each_member's_sign": {"agree": 2, "disagree": 0}, "on_each_pair's_order": {"agree": 1, "disagree": 0}, "mean_difference": 1.0, "mean_absolute_difference_as_percent_of_the_mean_size": 1.4, "mean_absolute_difference_in_changes_between_members_as_percent_of_their_mean_size": 28.6}}}, {"quantity": "the guest's mean stiffness against being moved alone, as a change in per cent from that of the atom that it replaces", "methods_and_checks": ["Each value is from VASP's force constants in that method, our T-matrix for one defect, and phono3py's Boltzmann equation, with our own sum over the three lowest branches. HSE06 and PBEsol take part of their force constants from r²SCAN, so the three aren't independent. Scattering by free carriers is left out, and for dopants that give them the measured added resistivity is typically four times r²SCAN's. For other impurities r²SCAN's is typically off by a factor of 1.6, either way. Both missed our pass mark of 1.5."], "members": [{"member": "4H-SiC", "note": "It's at 2a (0, 0, 0.1874). In r²SCAN the guest has moved 1.0 Å off the site of the C that it replaces, so it isn't a plain substitution.", "r²SCAN": -7.0, "HSE06": -8.0, "PBEsol": -7.0}, {"member": "3C-SiC", "note": "In r²SCAN the guest has moved 1.3 Å off the site of the C that it replaces, so it isn't a plain substitution, and is more like an interstitial beside a vacancy.", "r²SCAN": 31.0, "HSE06": 31.0, "PBEsol": 30.0}], "agreement": {"margin": 2.0, "all methods": {"on_each_member's_sign": {"agree": 2, "disagree": 0}, "on_each_pair's_order": {"agree": 1, "disagree": 0}}, "HSE06 against r²SCAN": {"on_each_member's_sign": {"agree": 2, "disagree": 0}, "on_each_pair's_order": {"agree": 1, "disagree": 0}, "mean_difference": -0.5, "mean_absolute_difference_as_percent_of_the_mean_size": 2.6, "mean_absolute_difference_in_changes_between_members_as_percent_of_their_mean_size": 2.6}, "PBEsol against r²SCAN": {"on_each_member's_sign": {"agree": 2, "disagree": 0}, "on_each_pair's_order": {"agree": 1, "disagree": 0}, "mean_difference": -0.5, "mean_absolute_difference_as_percent_of_the_mean_size": 2.6, "mean_absolute_difference_in_changes_between_members_as_percent_of_their_mean_size": 2.6}}}]}